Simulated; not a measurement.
{"formula": "OsSbSe", "space_group": "P2_1/c", "property": "point defect", "of": {"defect": "Sb vacancy"}, "method": {"name": "r²SCAN supercell at one k-point, searched from several starting structures in PBEsol, corrected for its size, and set against HSE06's band edges", "program": "VASP 6.6.1, with our DFT code for the band edges and the permittivity, and pydefect 0.10.1 for the correction"}, "notes": ["Charges from +3 to −3 were calculated, in a supercell of 48 atoms whose images lie 9.5 Å apart. There, at one mean-value k-point, away from Γ, VASP relaxed 22 defect structures with PBEsol, and then, with r²SCAN, the best at each charge that the defect held. A relaxation stops, often at its first step in the second functional, once it is predicted to gain under 4 meV more in the first or 8 meV in the second, and that gain is counted. One that runs out of steps may have up to 50 meV left. The size correction (after Kumagai and Oba) uses a static permittivity of 24 to 26 by axis.", "This method has missed carriers that trap themselves on low-spin Co in its oxides, so it may miss one on Os here, and a level near a band edge may in truth be deeper.", "The remaining notes are on the crystal's structure and ground state.", "The gap in r²SCAN is typically 20 to 30% too narrow, by our tests.", "With spin–orbit coupling a gap in r²SCAN is usually too narrow, so it needn't be nearer the real one than the gap without."], "caution": "Some of these results are doubtful; see the notes after them.", "structure": {"cell": {"a": 6.414, "b": 6.338, "c": 6.454, "beta": 112.8}, "sites": [["Os", "4e", 0.2131, 0.0053, 0.2001], ["Sb", "4e", 0.3553, 0.635, 0.121], ["Se", "4e", 0.1502, 0.1331, 0.8175]], "relaxed_in": "r²SCAN", "starting_structure": "a calculated one from the Materials Project"}, "values": {"host_band_gap_eV": 1.79, "stable_charges": null, "transition_levels": [{"charges": "+1/0", "above_valence_band_eV": null, "below_conduction_band_eV": null}, {"charges": "0/-1", "above_valence_band_eV": null, "below_conduction_band_eV": null}, {"charges": "-1/-2", "above_valence_band_eV": 1.18, "below_conduction_band_eV": 0.61}, {"charges": "-2/-3", "above_valence_band_eV": 1.46, "below_conduction_band_eV": 0.33}], "formation_energy_with_fermi_level_at_valence_band_top_eV": {"+1": null, "0": null, "-1": 4.35, "-2": 5.53, "-3": 6.99}, "formation_energy_with_fermi_level_in_mid_gap_eV": 3.46, "growth_for_these_energies": {"favours_the_defect": "most", "chemical_potentials_from_elements_at_0_K_eV": {"Sb": -0.32}, "in_equilibrium_with": ["elemental Os", "solid OsSe₂ from the Materials Project"]}, "opposite_growth": {"chemical_potentials_from_elements_at_0_K_eV": {"Sb": 0.0}, "in_equilibrium_with": ["elemental Sb"], "adds_to_formation_energy_eV": 0.32}, "unpaired_electrons": {"+1": 0, "0": 1, "-1": 0, "-2": 1, "-3": 2}, "capture_of_a_carrier": {"charge_before": -2, "captures": "hole", "zero_phonon_line_eV": 1.18, "relaxation_energy_eV": 0.07, "mean_phonon_energy_meV": null, "huang_rhys_factor": null, "classical_barrier_to_nonradiative_capture_eV": null, "emission_peak_if_radiative_eV": 1.11, "emission_width_at_300_K_eV": 0.14}}, "ground_state": {"method": "r²SCAN", "program": "our DFT code", "energy_above_hull_meV_per_atom": 0, "magnetic_order": "none"}, "notes_on_the_results": {"notes": ["Aligned by the mean electrostatic potential, HSE06's valence-band top lies 0.37 eV below r²SCAN's, and its conduction-band bottom 0.18 eV above r²SCAN's, whose gap is 1.24 eV with the supercell's settings. These values leave out spin–orbit coupling, which narrows the ground state's gap by 0.12 eV. Unless it is said below, a deep level stays put while those edges move, so its depth changes by that edge's shift.", "At a charge of +2 and 0 the hole has a wide orbital made of the band's own states, so that hole's energy is counted from the valence-band top, and moves with it from r²SCAN to HSE06. It isn't clear whether one of its orbitals shifts with a band edge from r²SCAN to HSE06, which leaves its acceptor level (between 0.38 and 0.76 eV above the valence-band top) unsettled.", "At a charge of 0, with one unpaired electron and 52% of the atoms' spin on two Os, its 3 nearest Os (at first 2.64 to 2.68 Å away) move about 0.1 Å outwards, and its nearest Se (at first 2.74 Å away) moves about 0.15 Å inwards. At a charge of +2, with one unpaired electron and 47% of the atoms' spin on two Os, its 3 nearest Os (at first 2.64 to 2.68 Å away) move about 0.1 Å outwards, and its nearest Se (at first 2.74 Å away) moves about 0.2 Å outwards. At a charge of −1, its 3 nearest Os (at first 2.64 to 2.68 Å away) move about 0.1 Å outwards, and its nearest Se (at first 2.74 Å away) moves about 0.15 Å inwards. At a charge of −2, with one unpaired electron and 66% of the atoms' spin on two Os, its 3 nearest Os (at first 2.64 to 2.68 Å away) move about 0.1 Å outwards, and its nearest Se (at first 2.74 Å away) moves about 0.2 Å inwards. At a charge of −3, with two unpaired electrons and 66% of the atoms' spin on three Os, its 3 nearest Os (at first 2.64 to 2.68 Å away) move about 0.1 Å outwards, and its nearest Se (at first 2.74 Å away) moves about 0.15 Å inwards.", "At a charge of −2 the defect can capture a hole from the valence-band top, which frees 1.18 eV. The atoms then move, by 1.4 amu^½ Å in mass-weighted distance, and give 0.07 eV to phonons, so the emission peaks at 1.11 eV. They relax too little within the cell for the phonons' energy to be told from noise, but by a classical estimate the band is 0.14 eV wide at half its height at 300 K. As it came, that energy is 19 meV, for a Huang–Rhys factor of 3.7, which is only for information. The two states' parabolas cross 4.4 eV up, which is the classical barrier to capture without light. Any error in HSE06's gap passes into these energies. With so little relaxation the barrier can't be told from noise either. In our tests in GaN, this method's emission peaks were 0.15 to 0.9 eV too low.", "The energy at a charge of +2 turns on whether one of its orbitals shifts with a band edge from r²SCAN to HSE06, so neither that nor its levels are settled. The closed shell at a charge of +1 came out unstable beside a stable open one, from whose structure it wasn't started. So a lower form or spin of it may have been missed, and its energy and levels aren't settled. Whether a charge more positive than +1 is stable isn't known, since that turns on an energy that this method can't give.", "These numbers aren't settled, and are only for information. The charges that came out stable are +2, 0, −1, −2 and −3. With the Fermi level at the valence-band top, the formation energy came out at 3.45 eV at a charge of +3, 3.24 eV at +2, 3.84 eV at +1 and 3.97 eV at 0. Counted from the valence-band top, the runs put the level (+2/0) at 0.36 eV and the level (0/−1) at 0.39 eV.", "The size correction reaches 1.5 eV, so the energy at a charge of −3 is less sure. Its structure at a charge of +1 isn't described here, and may differ by bonds that are broken or made. Each charge's spin was chosen at a k-point that splits degenerate levels, and in PBEsol unless another came close there, so a higher one may be the true one."], "on_the_method": {"known_error": "This sort of defect wasn't checked systematically, but donors' levels deeper than 0.1 eV were 0.4 eV from measured ones on average, and anion vacancies' 0.6 eV; formation energies were 0.5 eV off for Schottky and Frenkel pairs, nearly all in halides, and a like calculation of neutral oxygen vacancies was 0.8 eV off."}}, "run_times": {"this_property": ["Our DFT code, r²SCAN single point (12 atoms, 40 k-points): 10 s on 4 vCPUs (Intel Xeon).", "Our DFT code, HSE06 single point with band energies (12 atoms, 72 k-points, bands at 7 k-points): 4.8 min on 16 vCPUs (Intel Xeon).", "Our DFT code, r²SCAN single point with band energies (12 atoms, 80 k-points, bands at 4 k-points): 17 s on 4 vCPUs (Intel Xeon).", "Our DFT code, r²SCAN DFPT Γ-point phonons, permittivity and Born charges with their ground state (12 atoms, 96 k-points, further k-points of its own for the field's response): 1.8 min on 16 vCPUs (Intel Xeon).", "pydefect, finite-size charge corrections, 28 runs: 1 to 3 s each on 4 vCPUs (AMD EPYC), summing to 53 s.", "Its runs, timed or not, include those on the perfect crystal, and any on an element, but not those behind its hull of competing phases."]}}